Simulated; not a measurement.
{"formula": "Na3FeS3", "space_group": "P2_1/c", "property": "band gap", "method": {"name": "HSE06, without phonons or spin–orbit coupling", "program": "dft", "known_error": "In our tests on 44 magnetic insulators of 3d metals, HSE06 missed the measured gap, mostly an edge of absorption, by 0.7 eV on average, and was usually too wide."}, "notes": ["HSE06's band edges were sought on its k-mesh, at points where the ground state's bands lie at or near their edges, and where its own levels pointed to a narrower gap. So a place that symmetry doesn't fix is usually taken from those bands, and is only rough.", "HSE06 can open a false gap in a magnetic chalcogenide, pnictide or intermetallic compound of V, Cr, Fe, Co or Ni that is really a metal, or make a real gap far too wide: in one of our tests three times the measured one.", "Excitations within a partly filled d shell can absorb light far below this gap.", "Coordinates of k are in the reciprocal axes of the conventional cell.", "The remaining notes are on the crystal's structure and ground state.", "r²SCAN can choose the wrong magnetic order, or give one to a crystal that really has none."], "structure": {"cell": {"a": 7.116, "b": 6.855, "c": 14.441, "beta": 119.91}, "sites": [["Na", "4e", 0.0563, 0.018, 0.2829], ["Na", "4e", 0.2732, 0.5127, 0.614], ["Na", "4e", 0.3061, 0.0129, 0.596], ["Fe", "4e", 0.3445, 0.6315, 0.4227], ["S", "4e", 0.0544, 0.7486, 0.4263], ["S", "4e", 0.3455, 0.7296, 0.2748], ["S", "4e", 0.3438, 0.2015, 0.9271]], "relaxed_in": "r²SCAN", "starting_structure": "a calculated one from the Materials Project"}, "values": {"band_gap_eV": 2.81, "gap_type": "indirect", "valence_top_at": "zone-boundary point k = (0, 0, 0.5)", "conduction_bottom_at": "near k = (0.33, 0.33, −0.83)", "least_direct_gap_eV": 2.85, "least_direct_gap_at": "zone-boundary point k = (0, 0, 0.5)"}, "ground_state": {"method": "r²SCAN", "program": "dft", "energy_above_hull_meV_per_atom": 0, "band_gap_eV": 1.57, "magnetic_order": "antiferromagnetic"}, "run_times": {"this_property": ["HSE06 single point with band energies (28 atoms, 18 k-points, bands at 8 k-points, spin-polarised): 2.6 min on 32 vCPUs (AMD EPYC)."]}}